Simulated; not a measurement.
{"formula": "CaPt(BO3)2", "space_group": "R-3", "property": "refractive index and optical absorption", "method": {"name": "r²SCAN by independent particles, moved to HSE06's gap, without excitons, local fields, phonons or spin–orbit coupling", "program": "dft", "known_error": "In our tests on 54 crystals with direct gaps over 1.2 eV, it missed the refractive index measured below the gap by 3% on average, while Abbe numbers were about a quarter too high, and absorption near the edge was often only half the measured."}, "notes": ["If p, d or f levels of Pt form a band edge, spin–orbit coupling mixes them, which can brighten a weak or forbidden transition, though not one that parity forbids.", "If this gap lies between the filled and the empty d levels of Pt, excitations within that shell can absorb light far below it.", "The onsets share the error of HSE06's gap. We have no test on such crystals, and in our tests on nine compounds of Pd, Pt or Ir without moments, none an oxide, fluoride or chloride, HSE06 missed the measured gap by 0.3 eV on average, either way.", "Coordinates of k are in the reciprocal axes of the conventional cell.", "The remaining notes are on the crystal's structure and ground state.", "In our tests on compounds of Rh, Ir, Pd, Pt or Au with oxygen or a halogen, the gap in r²SCAN was typically 30 to 50% narrower than HSE06's, which may itself be too wide."], "values": {"refractive_index_at_long_wavelengths": 2.0, "electronic_permittivity": 4.01, "refractive_index_at_589_nm": 2.06, "refractive_index_at_589_nm_by_polarisation": {"across c": 2.13, "along c": 1.91}, "birefringence_at_long_wavelengths": 0.186, "birefringence_at_589_nm": 0.215, "abbe_number": 24, "onset_of_direct_absorption_at_1_per_μm_eV": 4.27, "onset_above_band_gap_eV": 0.19, "onset_of_direct_absorption_at_10_per_μm_eV": 4.54, "direct_absorption_at_589_nm_per_μm": 0, "efficiency_of_an_ideal_solar_cell_0.5_μm_thick_by_direct_absorption_percent": 0.0}, "structure": {"cell": {"a": 4.793, "c": 16.033}, "sites": [["Ca", "3a", 0, 0, 0], ["Pt", "3b", 0, 0, 0.5], ["B", "6c", 0, 0, 0.2349], ["O", "18f", 0.0266, 0.2989, 0.2397]], "relaxed_in": "r²SCAN", "starting_structure": "a calculated one, made by putting other elements into a structure from the Materials Project or the Crystallography Open Database and relaxing it with the learned potential PET-OMat"}, "ground_state": {"method": "r²SCAN", "program": "dft", "energy_above_hull_meV_per_atom": 10, "magnetic_order": "none"}, "notes_on_the_results": {"notes": ["Every transition is moved up by 1.35 eV, which makes the least direct gap 4.27 eV, as in HSE06. The band gap in HSE06 is 4.08 eV, and without phonons nothing is absorbed between the two.", "The transition across r²SCAN's least direct gap, at the zone-boundary point k = (0, 0.5, 1), is forbidden or nearly so: its Kane energy 2|p|²/m is under 0.01 eV. No transition at that point up to 3.0 eV higher has a mean Kane energy of 1 eV.", "Up to 11 eV, the mean ε₂, smoothed, has 5 peaks, of which the lowest in energy and the most prominent are 4.8 at 4.8 eV, 4.9 at 6.5 eV, 4.2 at 7.3 eV and 3.7 at 10.5 eV."]}, "run_times": {"this_property": ["HSE06 single point with band energies (10 atoms, 98 k-points, bands at 3 k-points): 17 s on 16 vCPUs (AMD EPYC).", "r²SCAN single point with independent-particle optics, 2 runs (10 atoms, 196 k-points): 11 s (1 k-point for the optics, 26 empty bands) and 1.9 min (36 empty bands) on 4 vCPUs (AMD EPYC).", "Together these used 13 vCPU-minutes."]}}